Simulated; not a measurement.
{"formula": "Sc2GaC", "space_group": "P6_3/mmc", "property": "electric field gradients and quadrupole couplings", "method": {"name": "r²SCAN", "program": "dft", "known_error": "In our tests on 74 crystals, 83 quadrupole couplings of various elements lay typically 10% from the measured ones, and within 25% four times in five, though small ones can be far off."}, "notes": ["The gradients are for atoms at rest. Vzz is the tensor's principal value of largest size. A coupling is the size of eQVzz/h, for the isotope's tabulated quadrupole moment Q (Stone, IAEA, INDC(NDS)-0833, 2021)."], "caution": "Some of these results are doubtful; see the notes after them.", "structure": {"cell": {"a": 3.298, "c": 14.641}, "sites": [["Sc", "4f", "1/3", "2/3", 0.5845], ["Ga", "2c", "1/3", "2/3", 0.25], ["C", "2a", 0, 0, 0]], "relaxed_in": "r²SCAN", "starting_structure": "a calculated one from the Materials Project"}, "values": {"sites": {"Sc": {"Vzz_1e21_V_per_m2": 0.92, "asymmetry": 0.0, "isotope": "45Sc", "quadrupole_coupling_size_MHz": 4.9, "highest_NQR_line_MHz": 1.05}, "Ga": {"Vzz_1e21_V_per_m2": -20.3, "asymmetry": 0.0, "Vzz_axis": "along c", "isotope": "69Ga", "quadrupole_coupling_size_MHz": 83.9, "highest_NQR_line_MHz": 41.9}, "C": {"Vzz_1e21_V_per_m2": 0.51, "asymmetry": 0.0}}}, "ground_state": {"method": "r²SCAN", "program": "dft", "energy_above_hull_meV_per_atom": 70, "magnetic_order": "none"}, "notes_on_the_results": {"notes": ["By Löwdin's projections, Ga's p orbital along the axis of Vzz holds 1.18 electrons, and the two across it 0.58 each on average. These counts move charge from anions to cations, so they compare only between sites with like neighbours, and to about 0.03 electron. In our tests such counts followed large changes of a gradient, but not always those of about 10%.", "At Sc and C, a coarser mesh of k-points may change the gradient by up to a quarter, or by 0.04 × 10²¹ V/m² where it is small."]}, "run_times": {"this_property": ["r²SCAN single point with electric field gradients (8 atoms, 3,750 k-points): 9 s on 16 vCPUs (Intel Xeon).", "r²SCAN single point with electric field gradients (8 atoms, 1,805 k-points): 27 s on 4 vCPUs (Intel Xeon).", "r²SCAN single point (8 atoms, 900 k-points, spin-polarised): 91 s on 4 vCPUs (Intel Xeon).", "Together these used 10 vCPU-minutes."]}}